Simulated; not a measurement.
{"film": "amorphous InGaZnO₄", "defect": "one added H", "series": "Added H atoms in amorphous InGaZnO₄, from site to site", "method": "Plane-wave PAW DFT in our DFT code, at the one k-point (¼, ¼, ¼) and at the film's own fixed lattice. r²SCAN found the structures, with the middle of a smooth cutoff at 330 eV in the searches and then at 540 eV. HSE06, DD-PBE0 and HISS are single points at those structures, at 510 eV. DD-PBE0 has 1/ε∞ = 0.276 of exact exchange, by the film's calculated ε∞, and HISS is a double range-separated hybrid. An even number of electrons was relaxed without spin, and then tested for a lower magnetic state in r²SCAN, but in the hybrids only at saddles with a narrow gap. \"HSE06, relaxed\" is no single point, but has each structure converged again in HSE06. At each charge DFT relaxed starting structures about the site, and for a full shell that stayed there a learned potential proposed more. The lowest form at the site was taken, which needn't be the lowest in the cell. Where hops were searched, it then settled, step by step, into any lower minimum that it reaches with its electrons kept, either over less than 0.2 eV or, if that minimum is no hop away, by a way no higher than its lowest hop. Values are for the settled form unless they say otherwise. H was searched throughout one sphere, of radius 3.5 Å about an O, so its forms lie at different places. At +1 it's a hydroxyl. At −1 it was searched as H⁻ on metal, and separately as a hydroxyl beside two electrons that metals trap within 4.2 Å of the H, and a level takes the lower of those in each method unless it says otherwise. That second search mostly began by drawing two metals together as the O between them made way. It had no learned potential, hops or settling, so how fast its form arises is unknown, and charge 0 wasn't started from it. A hop moves an O or H by over 1.5 Å to another site, or changes what an H is bonded to. It keeps any trapped electrons at every minimum and saddle on its way, and in r²SCAN has a barrier back of at least 0.15 eV. Its barrier is r²SCAN's highest saddle over the start, with no zero-point energy or correction for images. Where it has several, those within 0.1 eV of that one were tested too, and some lower ones, as where its prefactor is large. Its rate adds the waiting time over any of them that lengthens the wait by a quarter or more in some method. An untested one may still be the slowest. A rate is along that one way, and counts no time in any minimum but the start. A hop's end may fall further. A single hop may be undone, so these aren't the activation energies of diffusion. Climbing-image nudged elastic bands (NEBs) ran towards the likeliest neighbouring minima. A saddle was sought at each hump, and any that converged was relaxed down both sides, until saddles, or NEBs with no hump, joined the two ends, or a few rounds had run. The lowest hops found are given, with each sort of end in turn. Rates are from harmonic transition-state theory with quantum modes and no thermal expansion, times Skodje and Truhlar's tunnelling factor for a parabolic barrier. A prefactor is one saddle's rate divided by exp(−barrier/kT), so it includes the zero-point energy, which the barrier leaves out. Every method's rate has r²SCAN's prefactor, in which any other mode within 15 cm⁻¹ of zero counts as 15. The modes are the whole cell's, at the lower cutoff. Structures and charges are r²SCAN's. In, Ga and Zn count as bonded to O within 2.65, 2.35 and 2.5 Å, and to H within 2.45, 2.2 and 2.25. A bond to O is broken or made if it passes that by 0.15 Å on both sides. Coordinates are in Å from the O, the vacant site, the H or the middle of two H.", "film's_making": "The film is modelled by 8 cubic, periodic and stoichiometric cells of 168 atoms, with no surface and no hydrogen of their own. A learned potential cooled each from a melt, at 10 K/ps from 1,900 to 700 K, at no pressure. r²SCAN relaxed the cells to zero pressure, though a cube keeps a shear stress of about 1 GPa, and aged them: it put a vacancy (neutral, and +2) or a proton at each O, or a hydride beside each metal atom, relaxed, undid that and relaxed again, and kept any form that was over 0.04 eV lower with no O–O or metal–metal bond. A wider search can still find lower ones. A sputtered or ALD film isn't made so, and its structure may differ.", "known_errors": "At 34 sites r²SCAN's search was repeated with twice the effort and another seed. Of their 50 lowest barriers, 37 stayed within 0.05 eV. The rest moved by a median of 24%, and three several-fold, mostly as the defect began in another form. At the full cutoff and with opposite finite differences, 12 hops' r²SCAN prefactors moved by 0.08 of a decade (root mean square; 20%), but the harmonic approximation itself wasn't tested. Converged again in cells eight times as large, in r²SCAN at the lower cutoff, 61 barriers moved by 0.10 eV (root mean square; 12% of their mean), and most where the defect rearranges the film widely. Nine more had saddles whose filled level lay over r²SCAN's conduction edge or within 0.3 eV of it, and at least four of those ionised. Even with their electrons kept at the defect, the nine fell by 25% on average (17% in HSE06 at those structures), and two by over 75%. At the same structures, 31 r²SCAN barriers differed in VASP by 0.05 eV (root mean square; 6%). Against the RPA at the same structures, 36 barriers of defects with H were on average 12% lower in r²SCAN, and 7 to 8% in HSE06 and DD-PBE0, while HISS's scattered by 12%. For 24 of bare vacancies, the root mean square difference was 5% in HSE06 and DD-PBE0, 10% in r²SCAN and 14% in HISS. ", "lab_check": "We found no measurement of single hops in a film, or of H⁻'s, so only H⁺'s long-range diffusion was tested. For H⁺ in crystalline In₂O₃, HSE06's diffusivity at 450 °C was 6 times the measured one, within our bar of 30 times, but its activation energy was 44% (0.21 eV) too high, which misses our bar of 25%. In amorphous InGaZnO₄, HSE06's diffusivity (a geometric mean of eight cells) was off from four measured ones by a factor of 12 (from the logarithms' root mean square), within the bar of 30, being about 12 times too low at 100 °C and 19 times too high at 400. Its activation energy was 54% (0.44 eV) over the slope through those four, which misses the bar of 25%, and the other methods' were 46 to 68% over. The search was widened after the first comparison, in which HSE06 had a factor of 14 and 61%. The four are from one study, by way of a later paper's figure, of films rich in H whose ratio we took to be 1:1:1, and don't lie on one line: deuterium's slope up to 200 °C is 0.89 eV, and H's from 300 °C is 1.29. In crystalline ZnO, where we set no bar as measured slopes disagree, HSE06's diffusivity at 300 °C was about 85 times two measured ones, which traps may lower. Models of films' anneals and transistors' drift that were built on like calculations have missed their tests against measurements.", "cell": {"atoms": "In24 Ga24 Zn24 O96", "side_Å": 12.93, "film's_density_g/cm³": 5.84}, "site": "cell 2, site 132, an O that was chosen at random, apart from its cell's others", "charges": [{"charge": "+1", "start": {"hydrogen_is": "a hydroxyl", "hydrogen": [{"nearest_O_Å": 0.991, "next_O_Å": 1.74, "between_those_O_Å": 2.7, "nearest_O's_metals": "Ga at 2.09 Å (5 O), In at 2.11 Å (5 O), Zn at 2.23 Å (5 O)", "Bader_charge_e": 0.62}]}, "search": "16 relaxations at neighbouring places, 33 NEBs and 41 saddles", "hops": [{"hop": "the proton moves to another O", "saddles_on_the_way": 3, "H_moves_Å": [3.54], "film's_change": {"furthest_move": "Zn by 0.39 Å", "bonds_broken": "1 Zn–O"}, "saddle": {"its_unstable_mode_moves_most": "H", "hydrogen": [{"nearest_O_Å": 1.179, "next_O_Å": 1.21, "between_those_O_Å": 2.35, "nearest_O's_metals": "Ga at 1.88 Å (4 O), In at 2.04 Å (5 O)", "Bader_charge_e": 0.62}], "atoms_within_3.5_Å_of_the_moving_H_xyz": "H 0.00 0.00 0.00; O -0.29 -0.82 -0.79; O 0.62 0.91 0.50; Ga -0.51 0.65 -1.94; Zn 1.67 -0.53 1.25; O -1.86 1.70 -1.10; O -1.93 0.12 2.11; In -1.82 -2.15 -0.56; Ga 0.59 2.65 1.15; O 0.99 1.47 -2.55; O 0.62 -1.26 2.77; In -2.47 1.70 0.97; Zn -0.39 0.29 3.32; O 2.80 -1.96 0.62", "imaginary_wavenumber_cm⁻¹": 560}, "end": {"hydrogen_is": "a hydroxyl", "hydrogen": [{"nearest_O_Å": 0.977, "next_O_Å": 1.96, "between_those_O_Å": 2.92, "nearest_O's_metals": "Ga at 1.93 Å (4 O), Zn at 2.21 Å (4 O), Ga at 2.24 Å (5 O)", "Bader_charge_e": 0.56}]}, "end_over_the_start_eV": {"r²SCAN": 0.45, "HSE06": 0.44, "DD-PBE0": 0.45, "HISS": 0.46, "HSE06, relaxed": 0.44}, "barrier_eV": {"r²SCAN": 0.87, "HSE06": 0.83, "DD-PBE0": 0.82, "HISS": 0.78, "HSE06, relaxed": 0.83}, "barrier's_range_across_methods": {"eV": 0.09, "percent_of_their_mean": 10}, "zero-point_change_eV": -0.09, "rates": {"100 °C": {"prefactor_THz": 120.0, "log10_of_the_rate_per_second": {"r²SCAN": 2.4, "HSE06": 2.9, "DD-PBE0": 3.0, "HISS": 3.5, "HSE06, relaxed": 2.8}, "range_in_decades": 1.2, "H's_rate_over_D's": 3.6}, "250 °C": {"prefactor_THz": 49.0, "log10_of_the_rate_per_second": {"r²SCAN": 5.3, "HSE06": 5.7, "DD-PBE0": 5.8, "HISS": 6.2, "HSE06, relaxed": 5.7}, "range_in_decades": 0.8, "H's_rate_over_D's": 2.5}, "400 °C": {"prefactor_THz": 31.0, "log10_of_the_rate_per_second": {"r²SCAN": 7.0, "HSE06": 7.3, "DD-PBE0": 7.3, "HISS": 7.6, "HSE06, relaxed": 7.3}, "range_in_decades": 0.6, "H's_rate_over_D's": 2.1}}}, {"hop": "the proton moves to another O", "saddles_on_the_way": 3, "H_moves_Å": [3.56], "film's_change": {"furthest_move": "Zn by 1.02 Å", "move_over_0.5_Å": "1 Zn", "bonds_broken": "1 Zn–O", "bonds_made": "1 Zn–O"}, "saddle": {"its_unstable_mode_moves_most": "H", "hydrogen": [{"nearest_O_Å": 1.229, "next_O_Å": 1.29, "between_those_O_Å": 2.49, "nearest_O's_metals": "Zn at 1.94 Å (4 O), Zn at 2.00 Å (4 O), Zn at 2.05 Å (5 O)", "Bader_charge_e": 0.61}], "atoms_within_3.5_Å_of_the_moving_H_xyz": "H 0.00 0.00 0.00; O 0.54 0.14 1.10; O -0.23 0.05 -1.27; Zn 1.78 0.90 -0.35; Zn -0.47 1.49 2.05; O -2.10 1.22 1.01; O 0.84 2.39 -1.13; In -1.86 -1.05 -1.84; O 2.82 -0.70 -0.67; Ga -0.29 1.59 -2.51; O -2.50 -1.73 0.05; Zn 1.74 -0.69 2.46; Ga -2.80 -0.47 1.35", "imaginary_wavenumber_cm⁻¹": 1243}, "end": {"hydrogen_is": "a hydroxyl", "hydrogen": [{"nearest_O_Å": 0.971, "next_O_Å": 2.47, "between_those_O_Å": 3.4, "nearest_O's_metals": "Zn at 2.00 Å (4 O), Zn at 2.03 Å (4 O), Zn at 2.10 Å (5 O)", "Bader_charge_e": 0.58}]}, "end_over_the_start_eV": {"r²SCAN": 0.18, "HSE06": 0.19, "DD-PBE0": 0.18, "HISS": 0.15, "HSE06, relaxed": 0.18}, "barrier_eV": {"r²SCAN": 0.87, "HSE06": 0.94, "DD-PBE0": 0.94, "HISS": 0.99, "HSE06, relaxed": 0.94}, "barrier's_range_across_methods": {"eV": 0.12, "percent_of_their_mean": 13}, "zero-point_change_eV": -0.12, "rates": {"100 °C": {"prefactor_THz": 120.0, "log10_of_the_rate_per_second": {"r²SCAN": 2.2, "HSE06": 1.4, "DD-PBE0": 1.3, "HISS": 0.6, "HSE06, relaxed": 1.4}, "range_in_decades": 1.6, "H's_rate_over_D's": 7.1}, "250 °C": {"prefactor_THz": 22.0, "log10_of_the_rate_per_second": {"r²SCAN": 4.9, "HSE06": 4.3, "DD-PBE0": 4.3, "HISS": 3.8, "HSE06, relaxed": 4.3}, "range_in_decades": 1.1, "H's_rate_over_D's": 3.4}, "400 °C": {"prefactor_THz": 11.0, "log10_of_the_rate_per_second": {"r²SCAN": 6.5, "HSE06": 6.0, "DD-PBE0": 6.0, "HISS": 5.6, "HSE06, relaxed": 6.0}, "range_in_decades": 0.9, "H's_rate_over_D's": 2.5}}}, {"hop": "the proton moves to another O", "saddles_on_the_way": 1, "H_moves_Å": [2.34], "film's_change": {"furthest_move": "Zn by 0.56 Å", "move_over_0.5_Å": "1 Zn and 1 O", "bonds_broken": "1 Ga–O and 2 Zn–O"}, "saddle": {"its_unstable_mode_moves_most": "H", "hydrogen": [{"nearest_O_Å": 1.128, "next_O_Å": 1.31, "between_those_O_Å": 2.38, "nearest_O's_metals": "Ga at 1.90 Å (4 O), In at 2.06 Å (5 O)", "Bader_charge_e": 0.59}], "atoms_within_3.5_Å_of_the_moving_H_xyz": "H 0.00 0.00 0.00; O 0.52 -0.19 0.98; O -0.68 0.72 -0.86; Ga 0.60 1.70 0.86; In -1.07 -1.30 1.65; In -0.92 -0.73 -2.25; O -1.61 -2.04 -0.42; Zn -2.38 1.34 -0.12; O -1.05 2.58 1.12; O 1.83 2.42 -0.30; O -2.83 -0.16 1.26; O 0.66 0.49 -3.34; O 1.38 1.94 2.54; O 0.49 -2.24 -2.62", "imaginary_wavenumber_cm⁻¹": 531}, "end": {"hydrogen_is": "a hydroxyl", "hydrogen": [{"nearest_O_Å": 0.999, "next_O_Å": 1.63, "between_those_O_Å": 2.59, "nearest_O's_metals": "Zn at 1.99 Å (5 O), In at 2.05 Å (5 O)", "Bader_charge_e": 0.59}]}, "end_over_the_start_eV": {"r²SCAN": 0.66, "HSE06": 0.58, "DD-PBE0": 0.56, "HISS": 0.48, "HSE06, relaxed": 0.58}, "barrier_eV": {"r²SCAN": 0.88, "HSE06": 0.83, "DD-PBE0": 0.82, "HISS": 0.81, "HSE06, relaxed": 0.83}, "barrier's_range_across_methods": {"eV": 0.07, "percent_of_their_mean": 9}, "zero-point_change_eV": -0.06, "rates": {"100 °C": {"prefactor_THz": 31.0, "log10_of_the_rate_per_second": {"r²SCAN": 1.6, "HSE06": 2.4, "DD-PBE0": 2.4, "HISS": 2.5, "HSE06, relaxed": 2.3}, "range_in_decades": 1.0, "H's_rate_over_D's": 2.9}, "250 °C": {"prefactor_THz": 16.0, "log10_of_the_rate_per_second": {"r²SCAN": 4.7, "HSE06": 5.3, "DD-PBE0": 5.3, "HISS": 5.4, "HSE06, relaxed": 5.3}, "range_in_decades": 0.7, "H's_rate_over_D's": 2.2}, "400 °C": {"prefactor_THz": 11.0, "log10_of_the_rate_per_second": {"r²SCAN": 6.4, "HSE06": 6.9, "DD-PBE0": 6.9, "HISS": 7.0, "HSE06, relaxed": 6.9}, "range_in_decades": 0.5, "H's_rate_over_D's": 1.9}}}]}, {"charge": "−1", "start": {"hydrogen_is": "H on metal", "hydrogen": [{"nearest_O_Å": 2.613, "its_metals": "Zn at 1.67 Å (3 O), Zn at 1.68 Å (3 O)", "Bader_charge_e": -0.45}]}, "search": "22 relaxations at neighbouring places, 18 NEBs and 23 saddles", "hops": [{"hop": "H moves among the metals", "saddles_on_the_way": 3, "at_the_highest": "a rearrangement on the way", "H_moves_Å": [1.7], "film's_change": {"furthest_move": "O by 1.28 Å", "move_over_0.5_Å": "7 O, 1 Zn and 2 In", "bonds_broken": "2 In–O, 1 Ga–O and 3 Zn–O", "bonds_made": "2 In–O, 2 Ga–O and 4 Zn–O"}, "saddle": {"its_unstable_mode_moves_most": "O", "hydrogen": [{"nearest_O_Å": 2.416, "its_metals": "Zn at 1.67 Å (3 O), Ga at 1.93 Å (4 O)", "Bader_charge_e": -0.46}], "moving_O's_metals": "Zn at 1.91 Å (4 O), In at 2.04 Å (6 O), In at 2.11 Å (5 O)", "atoms_within_3.5_Å_of_the_moving_O_xyz": "O 0.00 0.00 0.00; Zn 1.65 -0.88 -0.38; In -1.43 -1.44 -0.17; In -0.13 2.10 0.14; O 0.64 -2.64 -0.04; Zn -0.40 0.73 -2.62; O 0.65 2.01 -1.80; O 0.92 1.77 2.07; O -2.12 1.91 -0.61; O -1.73 -0.73 -2.36; O -2.83 -0.39 1.07; O 3.14 0.13 0.24; Ga 0.68 -2.84 1.78; In 0.78 0.11 3.37; O -1.14 -2.56 2.03", "imaginary_wavenumber_cm⁻¹": 66}, "end": {"hydrogen_is": "H on metal", "hydrogen": [{"nearest_O_Å": 2.418, "its_metals": "Zn at 1.68 Å (3 O), Ga at 1.93 Å (4 O)", "Bader_charge_e": -0.46}]}, "end_over_the_start_eV": {"r²SCAN": 0.19, "HSE06": 0.26, "DD-PBE0": 0.28, "HISS": 0.41, "HSE06, relaxed": 0.27}, "barrier_eV": {"r²SCAN": 0.39, "HSE06": 0.45, "DD-PBE0": 0.48, "HISS": 0.62, "HSE06, relaxed": 0.46}, "barrier's_range_across_methods": {"eV": 0.23, "percent_of_their_mean": 48}, "zero-point_change_eV": -0.06, "rates": {"100 °C": {"prefactor_THz": 43.0, "log10_of_the_rate_per_second": {"r²SCAN": 8.4, "HSE06": 7.5, "DD-PBE0": 7.2, "HISS": 5.3, "HSE06, relaxed": 7.5}, "range_in_decades": 3.1, "H's_rate_over_D's": 1.2}, "250 °C": {"prefactor_THz": 32.0, "log10_of_the_rate_per_second": {"r²SCAN": 9.8, "HSE06": 9.2, "DD-PBE0": 8.9, "HISS": 7.6, "HSE06, relaxed": 9.1}, "range_in_decades": 2.2, "H's_rate_over_D's": 1.1}, "400 °C": {"prefactor_THz": 28.0, "log10_of_the_rate_per_second": {"r²SCAN": 10.5, "HSE06": 10.1, "DD-PBE0": 9.9, "HISS": 8.8, "HSE06, relaxed": 10.0}, "range_in_decades": 1.7, "H's_rate_over_D's": 1.1}}}, {"hop": "from H on metal to a hydroxyl", "saddles_on_the_way": 1, "H_moves_Å": [3.19], "film's_change": {"furthest_move": "In by 1.38 Å", "move_over_0.5_Å": "1 In, 3 Zn and 1 O", "bonds_broken": "2 In–O, 1 Ga–O and 2 Zn–O", "bonds_made": "2 Zn–O"}, "saddle": {"its_unstable_mode_moves_most": "H", "hydrogen": [{"nearest_O_Å": 1.376, "next_O_Å": 2.52, "between_those_O_Å": 3.12, "nearest_O's_metals": "In at 2.04 Å (5 O), In at 2.18 Å (6 O)", "its_metals": "Zn at 1.73 Å (2 O), Zn at 1.84 Å (3 O), In at 2.32 Å (5 O)", "Bader_charge_e": -0.03}], "atoms_within_3.5_Å_of_the_moving_H_xyz": "H 0.00 0.00 0.00; O 0.91 0.85 0.58; Zn -1.50 -0.23 -0.83; Zn 0.52 -1.74 -0.32; In -0.32 0.70 2.19; O -0.48 1.14 -2.20; Ga 1.32 0.80 -2.04; O 1.73 -0.95 -1.73; O -2.09 1.55 1.41; O 1.52 -2.48 1.12; O -0.78 -1.22 2.94; In 1.31 2.99 0.49; O 2.36 2.12 -1.18; O -0.57 -3.12 -1.20", "imaginary_wavenumber_cm⁻¹": 1145}, "end": {"hydrogen_is": "a hydroxyl", "hydrogen": [{"nearest_O_Å": 0.977, "next_O_Å": 1.92, "between_those_O_Å": 2.89, "nearest_O's_metals": "In at 2.16 Å (4 O), In at 2.25 Å (6 O)", "Bader_charge_e": 0.59}], "trapped_electrons": {"of_the_highest_filled_level": "Zn with 2 O has 17% (and gains 0.49 e), In with 4 O has 13% (and gains 0.51 e), Zn with 3 O has 11% (and gains 0.24 e)", "closest_of_those_metals": "Zn–In at 2.56 Å, against 3.11 in the perfect film"}}, "end_over_the_start_eV": {"r²SCAN": -0.14, "HSE06": -0.39, "DD-PBE0": -0.42, "HISS": -0.54, "HSE06, relaxed": -0.39}, "barrier_eV": {"r²SCAN": 1.12, "HSE06": 1.09, "DD-PBE0": 1.1, "HISS": 1.16, "HSE06, relaxed": 1.09}, "barrier's_range_across_methods": {"eV": 0.07, "percent_of_their_mean": 7}, "zero-point_change_eV": -0.02, "rates": {"100 °C": {"prefactor_THz": 37.0, "log10_of_the_rate_per_second": {"HSE06": -1.1, "DD-PBE0": -1.3, "HISS": -2.1, "HSE06, relaxed": -1.1}, "range_in_decades": 1.0, "H's_rate_over_D's": 3.2}, "250 °C": {"prefactor_THz": 19.0, "log10_of_the_rate_per_second": {"HSE06": 2.8, "DD-PBE0": 2.6, "HISS": 2.1, "HSE06, relaxed": 2.8}, "range_in_decades": 0.7, "H's_rate_over_D's": 2.1}, "400 °C": {"prefactor_THz": 14.0, "log10_of_the_rate_per_second": {"HSE06": 5.0, "DD-PBE0": 4.9, "HISS": 4.5, "HSE06, relaxed": 5.0}, "range_in_decades": 0.5, "H's_rate_over_D's": 1.8}}, "notes": ["At the saddle, in r²SCAN, the highest filled level lies over the conduction edge or within 0.3 eV of it, so in a larger cell the band may take its electrons."]}]}], "note_on_the_runs": "A run of rough relaxations has up to four, with the time of all and the steps of the longest.", "run_times": ["rough r²SCAN relaxations of a search, in our DFT code (169 atoms): 323 s on 4 vCPUs (AMD EPYC).", "rough r²SCAN relaxations of a search, in our DFT code, 9 runs (169 atoms): 99 to 343 s each on 8 vCPUs (AMD EPYC).", "rough r²SCAN bands, with their saddles and descents, in our DFT code, 51 runs (169 atoms): 131 to 2,404 s each on 8 vCPUs (AMD EPYC, Intel Xeon).", "r²SCAN saddle search and single point, in our DFT code, 5 runs (169 atoms): 231 to 345 s each on 8 vCPUs (AMD EPYC).", "single points in HSE06, DD-PBE0, HISS, with the search for lower states, in our DFT code, 10 runs (169 atoms): 37 to 97 s each on one H200.", "HSE06 saddle search and single point, in our DFT code, 5 runs (169 atoms): 30 to 35 s each on one H200.", "r²SCAN relaxation and single point, in our DFT code, 5 runs (169 atoms): 195 to 268 s each on 8 vCPUs (AMD EPYC).", "HSE06 relaxation and single point, in our DFT code, 5 runs (169 atoms): 21 to 31 s each on one H200.", "the whole cell's rough r²SCAN force constants, by finite differences, in our DFT code, 3 runs (169 atoms): 189 to 207 s each on one H100.", "the whole cell's rough r²SCAN force constants, by finite differences, in our DFT code, 6 runs (169 atoms): 171 to 192 s each on one H200.", "single points in r²SCAN, HSE06, DD-PBE0, HISS, with the search for lower states, in our DFT code, 3 runs (169 atoms): 48 to 58 s each on one H100."]}